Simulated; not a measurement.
{"formula": "Cs2NaCeCl6", "space_group": "Fm-3m", "property": "magnetic ground state among collinear orders", "method": {"name": "r²SCAN+U (U = 1 eV on Ce)", "program": "dft", "known_error": "On oxides and halides of Ce and uranium we have tested it on only two measured magnets, which are too few to give its error."}, "notes": ["The moments are spins alone, and a site's is that within a sphere whose radius is about 0.4 of its atom's shortest bond.", "The electrons with a U may settle in several states, and this is the lowest that a search found in this cell. The moment on Ce is the spin alone, without the orbital moment, which opposes the spin and is usually larger.", "In our tests on UO₂, CeO₂ and CeF₃, the gap in r²SCAN+U was about 1 to 3 eV too narrow (against the measured gaps in Chen and Kaltsoyannis, J. Phys. Chem. C 126, 11426, 2022; Lukens et al., Chemical Science, 2023; and Itoh et al., Journal of Luminescence, 2009)."], "caution": "Some of these results are doubtful; see the notes after them.", "values": {"magnetic_order": "ferromagnetic", "kind_of_order_is_decided_in_this_method": false, "net_moment_μB_per_formula_unit": 1.0, "magnetisation_T": 0.035, "site_moments_μB": {"Ce": 0.99}, "list_of_orders": [{"order": "parallel spins", "energy_meV_per_magnetic_atom": 0}, {"order": "spins opposed in half of the Ce–Ce pairs at 7.75 Å", "energy_meV_per_magnetic_atom": 0.0}, {"order": "spins opposed in 2/3 of the Ce–Ce pairs at 7.75 Å", "energy_meV_per_magnetic_atom": 0.1}, {"order": "no moments", "energy_meV_per_magnetic_atom": 978}]}, "structure": {"cell": {"a": 10.963}, "sites": [["Cs", "8c", 0.25, 0.25, 0.25], ["Na", "4a", 0, 0, 0], ["Ce", "4b", 0.5, 0.5, 0.5], ["Cl", "24e", 0.2497, 0, 0]], "relaxed_in": "r²SCAN+U (U = 1 eV on Ce)", "starting_structure": "a calculated one from the Materials Project"}, "ground_state": {"method": "r²SCAN+U", "program": "dft", "energy_above_hull_meV_per_atom": 0}, "notes_on_the_results": {"notes": ["By their coarse meshes of k-points, the list's energies can be several meV off.", "The magnetic order is undecided, since the lowest states are too close to rank with confidence. One of them has opposed spins and no net moment, and the values are for another. The spins lie 7.8 Å or more apart and hardly couple, so they would be paramagnetic at all but the lowest temperatures.", "This is the lowest state found from four collinear starts. The list's distances and energies, per Ce, are from rougher runs with fewer k-points, on the structure relaxed from parallel spins. With the full k-points, and relaxed only where that promised a gain, the best other state lies within 0.1 meV per Ce of it. In the list, the state at +978 is a metal."]}}